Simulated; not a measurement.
{"formula": "Y4N2S3", "space_group": "Pnnm", "property": "relaxed structure and formation energy", "method": {"name": "r²SCAN", "program": "dft", "known_error": "On compounds other than oxides and halides in our tests, it missed measured formation enthalpies by 0.06 eV per atom and volumes by 1.6% on average. Its competing phases and elements may have used any of our builds. Put on one zero, their energies agreed within 0.13 meV per atom in nine of ten, but about one magnetic run in fifty ended in another state."}, "notes": ["A learned potential took the relaxation's first steps, and DFT finished it. No distortion of lower symmetry was looked for, except any that an order of spins or orbitals brings, so the crystal may be unstable against one.", "The hull is built from a list of measured and predicted phases of these elements, in the same method. Most of those were relaxed by a learned potential and then loosely by DFT, which in a few left the potential's cell as it was.", "In our tests the cohesive energies of 22 transition metals missed by 0.4 eV per atom on average, and a compound carries its elements' errors in proportion.", "A label such as Y1 counts that element's sites, in the structure's order.", "The formation energy is relative to hcp Y (ferromagnetic in r²SCAN, unlike the real metal; the moments lower that metal by about 40 meV per Y atom), N₂ molecules and orthorhombic S₈.", "The relaxed crystal is itself among the listed phases, one from the Materials Project.", "The gap in r²SCAN is typically 20 to 30% too narrow, by our tests."], "structure": {"cell": {"a": 6.567, "b": 14.654, "c": 3.807}, "sites": [["Y", "4g", 0.213, 0.4366, 0], ["Y", "4g", 0.2849, 0.1552, 0], ["N", "4g", 0.1231, 0.5835, 0], ["S", "2a", 0, 0, 0], ["S", "4g", 0.2974, 0.7972, 0]], "relaxed_in": "r²SCAN", "before_relaxation": {"source": "a calculated one from the Materials Project", "space_group": "Pnnm", "cell": {"a": 6.596, "b": 14.707, "c": 3.827}, "sites": [["Y", "4g", 0.2134, 0.4365, 0], ["Y", "4g", 0.2853, 0.1555, 0], ["N", "4g", 0.1235, 0.5839, 0], ["S", "2a", 0, 0, 0], ["S", "4g", 0.2978, 0.7976, 0]]}}, "values": {"formation_energy_eV_per_atom": -2.197, "energy_above_hull_meV_per_atom": 42, "cohesive_energy_eV_per_atom": 6.08, "band_gap_eV": 1.5, "gap_is_direct": false, "least_direct_gap_eV": 1.87, "density_g_per_cm3": 4.35, "volume_Å3_per_atom": 20.36, "magnetic_order": "none", "dimensions_of_bonding": 3, "is_polar": false, "nearest_neighbours_Å": {"Y–N": 2.23, "Y–S": 2.79}, "neighbours": {"Y1": "2 N at 2.23 Å (82° apart) and 4 S (2 at 2.79 and 2 at 2.84 Å) [YN₂S₄ trigonal prism]", "Y2": "2 N at 2.26 Å (115° apart) and 4 S (1 at 2.83, 2 at 2.87 and 1 at 2.94 Å)", "N": "4 Y (2 at 2.23 and 2 at 2.26 Å)", "S1": "6 Y (4 at 2.84 and 2 at 2.94 Å)", "S2": "5 Y (2 at 2.79, 1 at 2.83 and 2 at 2.87 Å)"}, "shortest_distances_of_other_pairs_Å": {"Y–Y": 3.36}, "lowest_mixture_of_other_formulas": [{"formula": "Y3NS3", "space_group": "Pnma", "share_of_atoms": 0.778, "formation_energy_eV_per_atom": -2.291, "structure_is_by_analogy": true}, {"formula": "YN", "space_group": "Fm-3m", "share_of_atoms": 0.222, "formation_energy_eV_per_atom": -1.959, "structure_is_from": "the Materials Project"}], "energy_above_that_mixture_meV_per_atom": 20}, "notes_on_the_results": {"notes": ["Through its 2 N and 4 S, Y1 shares edges with 9 Y, and corners with 6 Y (Y–S–Y 100 to 180°). Through its 2 N and 4 S, Y2 shares edges with 7 Y, and corners with 9 Y (Y–S–Y 100 to 180°).", "The crystal lies 42 meV per atom above another structure of this formula, one from the Materials Project in space group C2/m. That structure has a formation energy of −2.239 eV per atom and 21.3 Å³ per atom, and is listed with 9 atoms in its primitive cell. On its own mesh of k-points, that structure's gap is 1.8 eV in r²SCAN.", "No moments survive from a start with parallel spins.", "The band gap is indirect, from the zone-boundary point k = (0.5, 0.5, 0.5) to Γ. The least direct gap lies at a point near k = (0, 0, 0.04). Here k is in the reciprocal axes of the conventional cell."]}, "run_times": {"relaxation_and_ground_state": ["The learned potential PET-MAD, first guess at the structure, which DFT may not use (18 atoms): 12 s on 4 vCPUs (AMD EPYC).", "r²SCAN single point, 2 runs (18 atoms): 20 s (112 k-points) and 25 s (24 k-points, spin-polarised) on 4 vCPUs (AMD EPYC).", "r²SCAN relaxation (18 atoms, 24 k-points, 5 steps): 19 s on 4 vCPUs (AMD EPYC).", "r²SCAN single point with band energies (18 atoms, 24 k-points, bands at 57 k-points): 10 s on 16 vCPUs (AMD EPYC).", "r²SCAN single point with band energies, 2 runs (18 atoms, 24 k-points): 12 s (bands at 7 k-points) and 16 s (bands at 15 k-points) on 4 vCPUs (AMD EPYC).", "Together these used 9.6 vCPU-minutes."]}}